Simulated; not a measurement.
{"material": "amorphous SiO₂/largely crystalline HfO₂ with an oxide layer of 50% Al and 50% Dy, at 3.6×10¹⁴ cations/cm²", "family": "thinner and thicker dipole layers between amorphous silica and largely crystalline hafnia", "design": {"dopant": "Al", "codopant": "Dy", "share": 50, "cations": 4}, "added_cations_1e14_per_cm2": {"Al": 1.81, "Dy": 1.81}, "method": "Learned potentials made this structure. NEP89 quenched the two films, and PET-MAD relaxed them, and then, with every mass set to 25 u, melted the middle of the stack at 5000 K, held it at 3200 K for 4.5 ps, cooled it to 1400 K in 9 ps and then to 100 K, and relaxed it. r²SCAN in our DFT code at 500 eV (PAW, Γ point, dipole correction) then relaxed it for up to 12 steps, towards 0.12 eV/Å. Atoms tagged 0 stayed where the potentials put them, and those tagged 2 moved as one body. The undoped stacks' and crystalline oxides' values were calculated beforehand in our DFT code, with the same PAW files. A threshold shift is the vacuum step of a blank, which is the same stack with a layer of HfO₂, less this stack's. The learned potential is poor for open 4f shells, so it melted Y in place of Dy, and only the DFT relaxation tells the two apart. There Dy is trivalent, with its 4f electrons held in the core, so their levels are left out of the gap. The blank's layer has as many cations as this one. What HSE06 adds to the blank is taken from a blank with eight. No cell was tested for whether bonds still join the silica to the hafnia.", "check_against_measurements": "At this dose the method failed its check. With La, Al and Y, mean shifts from the blank were 0.165 V off, where predicting no shift gives 0.166, though the three came out in the measured order. From the stack with no layer, which wasn't the check's zero, they were 0.05 V off. The measured values were interpolated or scaled from other doses, and the other elements and quantities are unchecked at this one. Measured with Al alone, in other stacks: +40 mV for each 10¹⁴/cm² (Suarez-Segovia et al., IEEE Electron Device Letters), and +0.12 V for 0.56 nm of its oxide (Zheng et al., IEEE Transactions on Electron Devices, 2022). Measured with Dy alone, in other stacks: about −0.25 V from a 1 nm cap, of which an unknown share reached the interface (Van Elshocht et al., Journal of Vacuum Science and Technology B 27, 209, 2009).", "limits": "There is no silicon channel, gate metal or fixed charge, and the layer was put at the interface by hand. The potentials have no explicit long-range electrostatics. PET-MAD's energies favour large dipoles more than r²SCAN's do, so it probably exaggerates differences between layers. The slab's free faces can set its gap. The melt's height is fixed by an assumed volume for each oxide, which the added thickness mostly repeats.", "note": "This is one small glass. Its step scatters from glass to glass by 0.6 to 1.2 V, depending on the layer, so only the mean of many is a prediction. A state's shares are as our DFT code divides it among the atoms, and another division would give other shares.", "caution": "Some of these results are doubtful; see the notes after them.", "zero_of_the_shifts": "The blank only adds HfO₂ to HfO₂, which should shift nothing, yet its vacuum step lies 0.21 ± 0.05 V from that of the stack with no layer, for an unknown cause. So the zero of these shifts is unsure by about that much, and those from the blank were mostly more negative than the measured ones. This layer's mean shift is negative from the blank and positive from the stack with no layer, so the calculation doesn't show which way it moves a threshold.", "threshold_shift_of_all_cells_V": {"mean": -0.112, "standard_error": 0.088, "cells": 124, "mean_from_the_stack_with_no_layer": 0.103}, "r2SCAN": {"vacuum_step_hafnia_less_silica_eV": -2.114, "slab_gap_eV": 3.978, "highest_filled_state_shares": {"O": 0.92, "Si": 0.0, "Hf": 0.07, "Al": 0.0, "Dy": 0.0}, "lowest_empty_state_shares": {"O": 0.39, "Si": 0.0, "Hf": 0.61, "Al": 0.0, "Dy": 0.0}, "threshold_shift_V": 0.442, "largest_force_left_eV_per_angstrom": 0.073, "dopants": {"Al": {"effective_coordination_number": 4.37, "oxygen_bond_angstrom": 1.803, "share_of_its_oxygens_on_Si": 0.12, "share_of_its_oxygens_on_Hf": 0.88}, "Dy": {"effective_coordination_number": 5.64, "oxygen_bond_angstrom": 2.262, "share_of_its_oxygens_on_Si": 0.38, "share_of_its_oxygens_on_Hf": 0.85}}, "Si_O_Si_bridges": 43, "oxygens_on_one_Si": 10, "O_O_bonds": 0}, "structure_from_the_learned_potentials": {"cell_angstrom": [10.5, 10.5, 28.0], "elements": "O Si O O O O O O O O O O O Si Si Si O O Si Si O O O O Si Si O Si Si O Si O Si O O O O Si O Si Si O O O Si O O O O O Si O O O O O O O Si O Si O Si O O Si Si Si Si O O O Hf O O Hf Hf O O O O O O O O O O O O Hf O O O Hf O Hf O O O O O O Hf O Hf O O Hf Hf Hf O O Hf O O O Hf Hf O O O O Hf O Hf Hf O Hf O Hf O Hf O O Hf Hf O O O Hf O O O Hf O Al Dy Dy O Al O O O O", "tags": "0110011100010000110011011111000110010011100000101001011000011110001100111112112222211121222111121121222111221121222211221121212211222112221112121111111111", "positions_angstrom": [[9.02, 7.674, 6.363], [2.385, 1.594, 14.415], [3.154, 7.461, 11.459], [6.569, 7.898, 8.973], [5.704, 0.952, 8.015], [3.8, 7.903, 14.184], [7.428, 6.233, 12.853], [2.374, 1.592, 10.309], [7.184, 9.766, 6.426], [5.627, 4.313, 5.797], [6.888, 3.154, 7.682], [0.867, 6.756, 10.717], [9.786, 10.264, 6.323], [10.114, 6.482, 6.701], [3.222, 9.884, 6.644], [6.782, 3.162, 6.054], [0.984, 1.438, 15.316], [8.887, 8.618, 13.716], [4.653, 4.762, 7.063], [9.652, 3.538, 6.338], [5.754, 6.062, 10.694], [0.061, 9.895, 12.345], [3.261, 10.345, 8.196], [5.885, 2.693, 10.025], [6.14, 5.563, 12.194], [2.086, 7.721, 10.182], [1.932, 9.357, 10.038], [9.057, 9.368, 12.25], [9.175, 4.836, 8.96], [6.327, 1.685, 5.563], [5.993, 0.391, 6.491], [6.689, 10.128, 10.252], [3.505, 6.846, 12.964], [0.166, 2.249, 6.196], [3.303, 5.57, 6.638], [10.364, 5.639, 12.761], [5.41, 5.811, 8.029], [2.508, 6.942, 7.056], [5.565, 9.372, 12.601], [5.474, 2.812, 11.568], [7.65, 8.944, 9.654], [2.224, 7.022, 8.648], [3.272, 8.268, 6.563], [9.987, 6.098, 8.293], [8.67, 9.215, 6.854], [1.891, 0.118, 6.022], [8.573, 8.493, 10.943], [4.352, 3.371, 7.9], [5.709, 1.355, 12.196], [10.084, 5.055, 5.891], [0.534, 0.724, 6.726], [9.766, 4.572, 10.422], [1.067, 7.062, 6.344], [3.93, 3.218, 11.659], [6.371, 3.947, 12.24], [8.748, 9.251, 8.475], [8.274, 3.358, 5.482], [9.363, 3.619, 7.921], [5.638, 2.512, 8.488], [1.84, 8.757, 16.817], [6.473, 10.464, 11.842], [4.778, 5.878, 12.983], [0.445, 5.287, 11.258], [4.597, 10.316, 5.923], [0.81, 0.624, 8.355], [6.348, 6.304, 9.229], [2.404, 2.75, 11.509], [0.789, 6.203, 13.999], [2.168, 0.381, 9.245], [7.698, 5.417, 9.224], [9.407, 9.261, 16.251], [2.285, 5.87, 13.496], [0.304, 7.243, 16.77], [1.939, 2.173, 12.957], [7.21, 6.217, 18.794], [1.943, 0.684, 22.085], [1.888, 9.928, 18.435], [0.194, 3.5, 18.906], [3.692, 7.083, 22.517], [3.692, 9.89, 22.458], [7.19, 9.892, 22.465], [7.194, 1.834, 22.516], [3.692, 4.641, 22.463], [7.221, 3.668, 18.758], [5.464, 6.741, 17.152], [3.634, 2.244, 15.166], [8.932, 4.687, 20.509], [3.725, 3.55, 18.918], [8.941, 7.409, 20.702], [8.941, 0.687, 22.088], [5.441, 9.935, 20.504], [3.376, 0.735, 18.133], [9.231, 3.806, 16.87], [3.6, 7.454, 17.12], [2.083, 6.17, 16.678], [1.942, 5.935, 22.09], [7.366, 4.488, 15.157], [10.317, 5.691, 15.216], [8.931, 9.936, 20.504], [7.209, 7.62, 15.526], [7.19, 4.643, 22.471], [5.441, 4.687, 20.508], [5.443, 0.686, 22.089], [5.703, 1.347, 17.408], [5.469, 5.103, 18.476], [3.61, 6.078, 18.677], [3.692, 1.831, 22.515], [0.193, 3.272, 20.99], [0.111, 2.401, 17.119], [1.972, 4.848, 18.387], [1.94, 4.683, 20.507], [0.296, 6.03, 18.458], [3.694, 8.521, 20.987], [1.943, 2.156, 20.698], [5.442, 7.408, 20.704], [1.94, 9.932, 20.502], [3.915, 2.493, 17.146], [8.939, 5.038, 18.449], [0.19, 9.891, 22.455], [0.193, 7.083, 22.515], [6.606, 10.28, 15.002], [8.747, 1.256, 17.165], [0.193, 8.52, 20.986], [0.092, 8.722, 18.759], [7.192, 3.277, 20.992], [9.11, 10.073, 18.133], [7.194, 7.085, 22.518], [3.693, 3.272, 20.989], [0.404, 0.745, 18.284], [5.226, 10.122, 18.161], [0.194, 1.832, 22.514], [8.941, 5.937, 22.093], [5.444, 2.159, 20.704], [8.828, 6.647, 17.041], [8.232, 6.037, 14.648], [5.443, 5.936, 22.093], [8.942, 2.16, 20.701], [0.191, 4.641, 22.461], [3.674, 8.725, 18.836], [4.752, 9.647, 14.411], [5.261, 3.938, 16.863], [1.942, 7.406, 20.7], [1.962, 3.322, 17.027], [7.192, 8.526, 20.99], [0.877, 7.713, 14.594], [7.15, 7.348, 17.35], [0.606, 9.776, 14.383], [7.22, 2.834, 16.586], [7.999, 0.112, 12.385], [7.917, 9.162, 15.085], [7.173, 9.055, 18.246], [4.633, 9.219, 16.494], [1.58, 4.111, 11.215], [2.851, 0.024, 14.18]]}, "structure_after_r2SCAN": {"cell_angstrom": [10.5, 10.5, 28.0], "elements": "O Si O O O O O O O O O O O Si Si Si O O Si Si O O O O Si Si O Si Si O Si O Si O O O O Si O Si Si O O O Si O O O O O Si O O O O O O O Si O Si O Si O O Si Si Si Si O O O Hf O O Hf Hf O O O O O O O O O O O O Hf O O O Hf O Hf O O O O O O Hf O Hf O O Hf Hf Hf O O Hf O O O Hf Hf O O O O Hf O Hf Hf O Hf O Hf O Hf O O Hf Hf O O O Hf O O O Hf O Al Dy Dy O Al O O O O", "tags": "0110011100010000110011011111000110010011100000101001011000011110001100111112112222211121222111121121222111221121222211221121212211222112221112121111111111", "positions_angstrom": [[9.02, 7.674, 6.363], [2.312, 1.485, 14.16], [3.129, 7.441, 11.466], [6.569, 7.898, 8.973], [5.704, 0.952, 8.015], [3.742, 7.887, 14.187], [7.463, 6.239, 12.718], [2.428, 1.619, 10.248], [7.184, 9.766, 6.426], [5.627, 4.313, 5.797], [6.888, 3.154, 7.682], [0.83, 6.788, 10.702], [9.786, 10.264, 6.323], [10.114, 6.482, 6.701], [3.222, 9.884, 6.644], [6.782, 3.162, 6.054], [0.949, 1.321, 15.103], [8.879, 8.809, 13.579], [4.653, 4.762, 7.063], [9.652, 3.538, 6.338], [5.702, 6.02, 10.663], [0.051, 10.028, 12.175], [3.261, 10.345, 8.196], [5.908, 2.67, 10.025], [6.137, 5.552, 12.157], [2.078, 7.727, 10.172], [1.947, 9.363, 10.041], [9.044, 9.528, 12.111], [9.175, 4.836, 8.96], [6.327, 1.685, 5.563], [5.993, 0.391, 6.491], [6.63, 10.16, 10.161], [3.492, 6.81, 12.954], [0.166, 2.249, 6.196], [3.303, 5.57, 6.638], [10.413, 5.462, 12.677], [5.41, 5.811, 8.029], [2.508, 6.942, 7.056], [5.619, 9.309, 12.507], [5.459, 2.805, 11.554], [7.617, 8.972, 9.614], [2.224, 7.022, 8.648], [3.272, 8.268, 6.563], [9.987, 6.098, 8.293], [8.67, 9.215, 6.854], [1.891, 0.118, 6.022], [8.524, 8.554, 10.908], [4.352, 3.371, 7.9], [5.596, 1.318, 12.172], [10.084, 5.055, 5.891], [0.534, 0.724, 6.726], [9.78, 4.53, 10.394], [1.067, 7.062, 6.344], [3.934, 3.26, 11.629], [6.362, 3.931, 12.235], [8.748, 9.251, 8.475], [8.274, 3.358, 5.482], [9.363, 3.619, 7.921], [5.638, 2.512, 8.488], [1.737, 8.774, 16.46], [6.439, 10.482, 11.748], [4.81, 5.905, 12.994], [0.477, 5.275, 11.16], [4.597, 10.316, 5.923], [0.81, 0.624, 8.355], [6.348, 6.304, 9.229], [2.42, 2.809, 11.392], [0.777, 6.053, 13.921], [2.168, 0.381, 9.245], [7.698, 5.417, 9.224], [9.338, 9.184, 16.078], [2.311, 5.789, 13.485], [0.184, 7.239, 16.58], [1.861, 2.258, 12.811], [7.098, 6.127, 18.484], [1.826, 0.595, 21.757], [1.802, 9.873, 18.114], [0.082, 3.416, 18.585], [3.575, 6.994, 22.189], [3.575, 9.801, 22.13], [7.074, 9.803, 22.137], [7.077, 1.744, 22.188], [3.576, 4.551, 22.135], [7.116, 3.568, 18.429], [5.373, 6.683, 16.828], [3.634, 1.989, 14.918], [8.816, 4.598, 20.181], [3.603, 3.498, 18.612], [8.825, 7.319, 20.374], [8.825, 0.597, 21.76], [5.324, 9.846, 20.176], [3.277, 0.684, 17.897], [9.113, 3.674, 16.557], [3.534, 7.425, 16.725], [1.959, 6.174, 16.411], [1.826, 5.846, 21.762], [7.233, 4.56, 15.041], [10.276, 5.552, 15.112], [8.815, 9.847, 20.176], [7.117, 7.677, 15.285], [7.074, 4.554, 22.143], [5.325, 4.598, 20.18], [5.327, 0.596, 21.761], [5.611, 1.313, 17.243], [5.352, 5.032, 18.138], [3.517, 6.018, 18.316], [3.576, 1.742, 22.187], [0.076, 3.182, 20.662], [0.018, 2.318, 16.833], [1.873, 4.809, 18.057], [1.823, 4.593, 20.179], [0.159, 5.941, 18.186], [3.578, 8.432, 20.659], [1.826, 2.067, 20.37], [5.326, 7.319, 20.376], [1.823, 9.842, 20.174], [3.81, 2.412, 16.884], [8.81, 4.927, 18.116], [0.074, 9.801, 22.127], [0.077, 6.994, 22.187], [6.546, 10.39, 14.854], [8.648, 1.162, 16.874], [0.076, 8.431, 20.658], [0.019, 8.626, 18.455], [7.076, 3.187, 20.664], [9.016, 10.034, 17.902], [7.077, 6.995, 22.19], [3.576, 3.183, 20.661], [0.3, 0.679, 18.027], [5.133, 10.084, 17.943], [0.078, 1.742, 22.186], [8.824, 5.848, 21.765], [5.328, 2.069, 20.376], [8.702, 6.588, 16.742], [8.21, 6.029, 14.535], [5.327, 5.847, 21.766], [8.826, 2.071, 20.374], [0.075, 4.552, 22.133], [3.553, 8.646, 18.507], [4.692, 9.713, 14.228], [5.14, 3.846, 16.55], [1.826, 7.316, 20.372], [1.872, 3.278, 16.702], [7.075, 8.436, 20.662], [0.714, 7.6, 14.375], [7.035, 7.311, 17.082], [0.544, 9.681, 14.217], [7.101, 2.709, 16.258], [7.969, 0.259, 12.228], [7.831, 9.222, 14.914], [7.067, 8.969, 18.041], [4.575, 9.231, 16.248], [1.669, 4.178, 11.007], [2.738, -0.07, 13.816]]}, "notes_on_the_results": {"known_limit": "Where our DFT code holds a lanthanide's 4f shell in the core, it uses pslibrary's PAW files with an added f projector. That projector was set by agreement with VASP, so a repeat in VASP isn't wholly independent. "}, "run_times": ["melt and quench of 2 cells with the learned potential PET-MAD, 64 runs (154 atoms): 1,965 to 4,939 s each on 4 vCPUs (AMD EPYC, Intel Xeon).", "r²SCAN relaxation in our DFT code, 126 runs (154 atoms): 100 to 594 s each on 16 vCPUs (AMD EPYC, Intel Xeon).", "HSE06 single point in our DFT code, 4 runs (154 atoms): 413 to 609 s each on 16 vCPUs (AMD EPYC)."]}